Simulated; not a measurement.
{"formula": "VTeSe", "space_group": "C2/m", "property": "band gap", "method": {"name": "HSE06, without phonons or spin–orbit coupling", "program": "dft", "known_error": "In our tests HSE06 left no gap in two magnets that are measured to have one of about 1 eV or more."}, "notes": ["The calculation keeps the crystal's symmetry, so it could miss a gap that needs orbitals or charges to order, or atoms to pair.", "The remaining notes are on the crystal's structure and ground state.", "Without a U, r²SCAN+rVV10 can turn an insulating sulfide or selenide with moments into a metal, as r²SCAN did GaV₄S₈ in our tests, though most such metals had no gap in HSE06 either.", "r²SCAN+rVV10 can give a metal moments that are too large, or that the real one lacks, and can choose the wrong order."], "caution": "The crystal's structure or ground state is in some doubt; see the notes after the results.", "structure": {"cell": {"a": 13.245, "b": 3.385, "c": 6.449, "beta": 99.97}, "sites": [["V", "4i", 0.2452, 0, 0.2948], ["Te", "4i", 0.1314, 0, 0.8892], ["Se", "4i", 0.3753, 0, 0.6187]], "relaxed_in": "r²SCAN+rVV10", "starting_structure": "a calculated one from the Alexandria database"}, "values": {"band_gap_eV": 0.0}, "ground_state": {"method": "r²SCAN+rVV10", "program": "dft", "energy_above_hull_meV_per_atom": 76, "band_gap_eV": 0.0, "band_gap_with_spin_orbit_eV": 0.0, "magnetic_order": "antiferromagnetic", "kind_of_order_is_decided_in_this_method": false}, "notes_on_the_results": {"notes": ["The remaining notes are on the crystal's structure and ground state.", "The magnetic order is undecided, since the lowest states are too close to rank with confidence."]}, "run_times": {"this_property": ["HSE06 single point with band energies (12 atoms, 70 k-points, bands at 8 k-points, spin-polarised): 1.8 min on 16 vCPUs (AMD EPYC).", "HSE06 single point with band energies (12 atoms, 70 k-points, bands at 8 k-points, spin-polarised): 66 s on 32 vCPUs (AMD EPYC).", "PBEsol+U single point, 6 runs (12 atoms, 15 k-points, spin-polarised): 8 to 11 s each on 4 vCPUs (AMD EPYC), summing to 53 s.", "PBEsol+U search for the lowest filling of the orbitals (12 atoms, 15 k-points, spin-polarised, light settings): 53 s on 4 vCPUs (AMD EPYC).", "Together these used 70 vCPU-minutes."]}}